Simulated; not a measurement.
{"formula": "Na3Pd3Cd2", "space_group": "P-62m", "property": "plasma frequency and Fermi velocity", "method": {"name": "r²SCAN", "program": "The DFT code and BoltzTraP2 26.3.1", "known_error": "In our tests on 28 metals, its plasma frequencies missed the measured ones by 13% in the median and were mostly too high, most of all in the magnets Fe and FeSn, at 1.7 and 2.6 times the measured."}, "notes": ["BoltzTraP2 interpolated the bands from 144 irreducible k-points. The sums over the Fermi surface are at 300 K, without spin–orbit coupling. The plasma frequency is Drude's, unscreened. All electrons are taken to have one mean free path λ, which isn't calculated. Correlations that make electrons heavier are left out."], "structure": {"cell": {"a": 7.822, "c": 2.943}, "sites": [["Na", "3f", 0.2464, 0, 0], ["Pd", "3g", 0.6001, 0, 0.5], ["Cd", "2c", "1/3", "2/3", 0]], "relaxed_in": "r²SCAN", "starting_structure": "a calculated one from the Alexandria database"}, "values": {"plasma_frequency_eV": 5.12, "rms_fermi_velocity_1e5_m_per_s": 8.93, "resistivity_times_mean_free_path_1e-16_ohm_m2": 17.1, "lowest_plasma_frequency_eV": 4.17, "highest_plasma_frequency_eV": 6.62, "resistivity_times_mean_free_path_along_best_axis_1e-16_ohm_m2": 10.4, "resistivity_times_mean_free_path_along_worst_axis_1e-16_ohm_m2": 25.4}, "ground_state": {"method": "r²SCAN", "program": "dft", "energy_above_hull_meV_per_atom": 19, "magnetic_order": "none"}, "notes_on_the_results": {"notes": ["The plasma frequency is 4.17 eV in the ab plane and 6.62 along c, with a root mean square of 5.12. On their own k-mesh, these sums have 0.25 states per eV and atom at the Fermi level.", "The resistivity times λ is 25.4 × 10⁻¹⁶ Ω m² in the ab plane and 10.4 along c, with a harmonic mean of 17.1."]}, "run_times": {"this_property": ["r²SCAN single point with band energies, 2 runs (8 atoms, 325 k-points): 12 s (bands at 63 k-points) and 19 s (bands at 144 k-points) on 4 vCPUs (AMD EPYC).", "r²SCAN single point with band energies (8 atoms, 325 k-points, bands at 320 k-points): 27 s on 16 vCPUs (Intel Xeon).", "BoltzTraP2, band interpolation and Boltzmann transport, 2 runs (8 atoms, 7 bands): 10 s (63 irreducible k-points) and 13 s (144 irreducible k-points) on 4 vCPUs (Intel Xeon).", "Together these used 11 vCPU-minutes."]}}